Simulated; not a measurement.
{"series": "added I, on bare Cu(111)", "what_changes": "the coverage", "about": "These values are gathered from the members' own records, and the series may have further members that aren't given here. A pair of members is compared in the methods that have both. The methods disagree on it if two put it in opposite orders, each by more than any stated margin, and it's otherwise too close to tell if one is within that margin. Signs are counted likewise. A percentage is null where the mean size is within the margin. Agreement between methods doesn't show that they're right.", "quantities": [{"quantity": "the mean energy of 1/2 I₂(g) → I(surface), in eV", "methods_and_checks": ["r²SCAN+rVV10, on the lowest structures that a search on learned potentials and DFT's relaxations found. A mean or a change counts from the starting surface. RPBE and rev-vdW-DF2 are single points on the r²SCAN+rVV10 structures and lattice, and of those only rev-vdW-DF2 has dispersion. The cell keeps the untreated lattice, so a modified layer can be strained. Energies have no zero-point, thermal or spin–orbit terms, and none is a barrier. Against measurements, r²SCAN+rVV10 overbound atoms on metals by a mean 12% of their bonds (28% for halogens), where RPBE erred by 5%, and its shifts of levels were off by 38%. Both missed our marks."], "members": [{"member": "1.5 per nm², or 1/12 for each (1×1) cell of the unreconstructed face", "note": "The added atoms lie on the surface, and break none of its back bonds.", "r²SCAN+rVV10": -2.05, "RPBE": -1.18, "rev-vdW-DF2": -1.7}, {"member": "4.6 per nm², or 1/4 for each (1×1) cell of the unreconstructed face", "note": "The added atoms lie on the surface, and break none of its back bonds.", "r²SCAN+rVV10": -2.07, "RPBE": -1.15, "rev-vdW-DF2": -1.73}, {"member": "6.1 per nm², or 1/3 for each (1×1) cell of the unreconstructed face", "note": "The added atoms lie on the surface, and break none of its back bonds.", "r²SCAN+rVV10": -2.07, "RPBE": -1.11, "rev-vdW-DF2": -1.73}, {"member": "9.1 per nm², or 1/2 for each (1×1) cell of the unreconstructed face", "note": "Back bonds broken in the cell: 9. Added atoms that lie beneath a neighbour: 1. Atoms other than H, N, O, S and halogens that lie over 1.2 Å from the starting places that they best match: 1 Cu (up to 4.7 Å; 1 lifted by over 1.5 Å, and at most 4.5).", "r²SCAN+rVV10": -1.34, "RPBE": -0.67, "rev-vdW-DF2": -1.14}, {"member": "13.7 per nm², or 3/4 for each (1×1) cell of the unreconstructed face", "note": "Back bonds broken in the cell: 23. Added atoms that lie beneath a neighbour: 2. Atoms other than H, N, O, S and halogens that lie over 1.2 Å from the starting places that they best match: 3 Cu (up to 6.4 Å; 3 lifted by over 1.5 Å, and at most 5.6). Its own record lists a doubt.", "r²SCAN+rVV10": -1.11, "RPBE": -0.5, "rev-vdW-DF2": -0.95}], "agreement": {"margin": 0.03, "all methods": {"on_each_member's_sign": {"agree": 5, "disagree": 0}, "on_each_pair's_order": {"agree": 7, "disagree": 0, "too_close_to_tell": 3}}, "RPBE against r²SCAN+rVV10": {"on_each_member's_sign": {"agree": 5, "disagree": 0}, "on_each_pair's_order": {"agree": 7, "disagree": 0, "too_close_to_tell": 3}, "mean_difference": 0.806, "mean_absolute_difference_as_percent_of_the_mean_size": 46.6, "mean_absolute_difference_in_changes_between_members_as_percent_of_their_mean_size": 35.8}, "rev-vdW-DF2 against r²SCAN+rVV10": {"on_each_member's_sign": {"agree": 5, "disagree": 0}, "on_each_pair's_order": {"agree": 7, "disagree": 0, "too_close_to_tell": 3}, "mean_difference": 0.278, "mean_absolute_difference_as_percent_of_the_mean_size": 16.1, "mean_absolute_difference_in_changes_between_members_as_percent_of_their_mean_size": 19.6}}}, {"quantity": "the change of the work function, in eV", "methods_and_checks": [{"for": ["1.5 per nm², or 1/12 for each (1×1) cell of the unreconstructed face", "4.6 per nm², or 1/4 for each (1×1) cell of the unreconstructed face", "6.1 per nm², or 1/3 for each (1×1) cell of the unreconstructed face"], "about": "r²SCAN+rVV10, on the lowest structures that a search on learned potentials and DFT's relaxations found. A mean or a change counts from the starting surface. RPBE and rev-vdW-DF2 are single points on the r²SCAN+rVV10 structures and lattice, and of those only rev-vdW-DF2 has dispersion. The cell keeps the untreated lattice, so a modified layer can be strained. Energies have no zero-point, thermal or spin–orbit terms, and none is a barrier. Against measurements, r²SCAN+rVV10 overbound atoms on metals by a mean 12% of their bonds (28% for halogens), where RPBE erred by 5%, and its shifts of levels were off by 38%. Both missed our marks."}, {"for": ["9.1 per nm², or 1/2 for each (1×1) cell of the unreconstructed face", "13.7 per nm², or 3/4 for each (1×1) cell of the unreconstructed face"], "about": "r²SCAN+rVV10, on the lowest structures that a search on learned potentials and DFT's relaxations found. A mean or a change counts from the starting surface. RPBE and rev-vdW-DF2 are single points on the r²SCAN+rVV10 structures and lattice, and of those only rev-vdW-DF2 has dispersion. The cell keeps the untreated lattice, so a modified layer can be strained. Energies have no zero-point, thermal or spin–orbit terms, and none is a barrier. Against measurements, r²SCAN+rVV10 overbound atoms on metals by a mean 12% of their bonds (28% for halogens), where RPBE erred by 5%, and its shifts of levels were off by 38%. Both missed our marks. A rebuilt layer's shift of levels depends on the structure that its search ended in, which all the methods share. In 76 such layers a second search moved it by a mean 22% (0.24 eV) in r²SCAN+rVV10, and by up to 2 eV, with a change of sign. It moved 78 plain overlayers' shifts by a mean 4%, and seven of those by 0.05 to 0.5 eV."}], "members": [{"member": "1.5 per nm², or 1/12 for each (1×1) cell of the unreconstructed face", "r²SCAN+rVV10": -0.18, "RPBE": -0.15, "rev-vdW-DF2": -0.2}, {"member": "4.6 per nm², or 1/4 for each (1×1) cell of the unreconstructed face", "r²SCAN+rVV10": -0.25, "RPBE": -0.2, "rev-vdW-DF2": -0.29}, {"member": "6.1 per nm², or 1/3 for each (1×1) cell of the unreconstructed face", "r²SCAN+rVV10": -0.23, "RPBE": -0.2, "rev-vdW-DF2": -0.28}, {"member": "9.1 per nm², or 1/2 for each (1×1) cell of the unreconstructed face", "r²SCAN+rVV10": 1.42, "RPBE": 1.37, "rev-vdW-DF2": 1.19}, {"member": "13.7 per nm², or 3/4 for each (1×1) cell of the unreconstructed face", "note": "Its own record lists a doubt.", "r²SCAN+rVV10": 0.92, "RPBE": 0.91, "rev-vdW-DF2": 0.79}], "agreement": {"margin": 0.03, "all methods": {"on_each_member's_sign": {"agree": 5, "disagree": 0}, "on_each_pair's_order": {"agree": 9, "disagree": 0, "too_close_to_tell": 1}}, "RPBE against r²SCAN+rVV10": {"on_each_member's_sign": {"agree": 5, "disagree": 0}, "on_each_pair's_order": {"agree": 9, "disagree": 0, "too_close_to_tell": 1}, "mean_difference": 0.01, "mean_absolute_difference_as_percent_of_the_mean_size": 5.7, "mean_absolute_difference_in_changes_between_members_as_percent_of_their_mean_size": 5.3}, "rev-vdW-DF2 against r²SCAN+rVV10": {"on_each_member's_sign": {"agree": 5, "disagree": 0}, "on_each_pair's_order": {"agree": 9, "disagree": 0, "too_close_to_tell": 1}, "mean_difference": -0.094, "mean_absolute_difference_as_percent_of_the_mean_size": 15.7, "mean_absolute_difference_in_changes_between_members_as_percent_of_their_mean_size": 11.4}}}, {"quantity": "the energy to take off Cu(g), in eV", "methods_and_checks": ["r²SCAN+rVV10. Each value is one local removal from the lowest structure that a search found, with ligands from within 5 Å. What stays behind was only relaxed, so a value is an upper bound, and can jump by several eV between members with the atom that was within reach and how well its hole heals. All the methods share those structures, so their agreement doesn't make such a jump a trend in etching. None has been checked against a measurement. RPBE and rev-vdW-DF2 are single points on the r²SCAN+rVV10 structures and lattice, and of those only rev-vdW-DF2 has dispersion. The cell keeps the untreated lattice, so a modified layer can be strained. Energies have no zero-point, thermal or spin–orbit terms, and none is a barrier."], "members": [{"member": "1.5 per nm², or 1/12 for each (1×1) cell of the unreconstructed face", "note": "Bonds cut: 9 Cu–Cu and 1 Cu–I.", "r²SCAN+rVV10": 4.74, "RPBE": 3.48, "rev-vdW-DF2": 4.07}, {"member": "4.6 per nm², or 1/4 for each (1×1) cell of the unreconstructed face", "note": "Bonds cut: 9 Cu–Cu and 1 Cu–I.", "r²SCAN+rVV10": 4.75, "RPBE": 3.4, "rev-vdW-DF2": 4.09}, {"member": "6.1 per nm², or 1/3 for each (1×1) cell of the unreconstructed face", "note": "Bonds cut: 9 Cu–Cu and 1 Cu–I.", "r²SCAN+rVV10": 4.75, "RPBE": 3.38, "rev-vdW-DF2": 4.09}, {"member": "13.7 per nm², or 3/4 for each (1×1) cell of the unreconstructed face", "note": "Bonds cut: 1 Cu–Cu and 3 Cu–I. Its own record lists a doubt.", "r²SCAN+rVV10": 4.63, "RPBE": 3.58, "rev-vdW-DF2": 3.94}], "agreement": {"margin": 0.03, "all methods": {"on_each_member's_sign": {"agree": 4, "disagree": 0}, "on_each_pair's_order": {"agree": 0, "disagree": 3, "too_close_to_tell": 3}}, "RPBE against r²SCAN+rVV10": {"on_each_member's_sign": {"agree": 4, "disagree": 0}, "on_each_pair's_order": {"agree": 0, "disagree": 3, "too_close_to_tell": 3}, "mean_difference": -1.26, "mean_absolute_difference_as_percent_of_the_mean_size": 26.7, "mean_absolute_difference_in_changes_between_members_as_percent_of_their_mean_size": 283.8}, "rev-vdW-DF2 against r²SCAN+rVV10": {"on_each_member's_sign": {"agree": 4, "disagree": 0}, "on_each_pair's_order": {"agree": 3, "disagree": 0, "too_close_to_tell": 3}, "mean_difference": -0.67, "mean_absolute_difference_as_percent_of_the_mean_size": 14.2, "mean_absolute_difference_in_changes_between_members_as_percent_of_their_mean_size": 27.0}}}, {"quantity": "the energy to take off CuI(g), in eV", "methods_and_checks": ["r²SCAN+rVV10. Each value is one local removal from the lowest structure that a search found, with ligands from within 5 Å. What stays behind was only relaxed, so a value is an upper bound, and can jump by several eV between members with the atom that was within reach and how well its hole heals. All the methods share those structures, so their agreement doesn't make such a jump a trend in etching. None has been checked against a measurement. RPBE and rev-vdW-DF2 are single points on the r²SCAN+rVV10 structures and lattice, and of those only rev-vdW-DF2 has dispersion. The cell keeps the untreated lattice, so a modified layer can be strained. Energies have no zero-point, thermal or spin–orbit terms, and none is a barrier."], "members": [{"member": "1.5 per nm², or 1/12 for each (1×1) cell of the unreconstructed face", "note": "Bonds cut: 9 Cu–Cu and 3 Cu–I. It had none of its 1 ligand, and took 1 from other atoms.", "r²SCAN+rVV10": 4.97, "RPBE": 3.08, "rev-vdW-DF2": 4.16}, {"member": "4.6 per nm², or 1/4 for each (1×1) cell of the unreconstructed face", "note": "Bonds cut: 9 Cu–Cu and 2 Cu–I. It had 1 of its 1 ligand already.", "r²SCAN+rVV10": 4.93, "RPBE": 2.84, "rev-vdW-DF2": 4.12}, {"member": "6.1 per nm², or 1/3 for each (1×1) cell of the unreconstructed face", "note": "Bonds cut: 9 Cu–Cu and 2 Cu–I. It had 1 of its 1 ligand already. With the rest in its lowest known form it would be 4.65 eV in r²SCAN+rVV10.", "r²SCAN+rVV10": 4.79, "RPBE": 2.62, "rev-vdW-DF2": 4.0}, {"member": "13.7 per nm², or 3/4 for each (1×1) cell of the unreconstructed face", "note": "Bonds cut: 1 Cu–Cu and 3 Cu–I. It had 1 of its 1 ligand already. Its own record lists a doubt.", "r²SCAN+rVV10": 3.44, "RPBE": 2.29, "rev-vdW-DF2": 3.02}], "agreement": {"margin": 0.03, "all methods": {"on_each_member's_sign": {"agree": 4, "disagree": 0}, "on_each_pair's_order": {"agree": 6, "disagree": 0}}, "RPBE against r²SCAN+rVV10": {"on_each_member's_sign": {"agree": 4, "disagree": 0}, "on_each_pair's_order": {"agree": 6, "disagree": 0}, "mean_difference": -1.82, "mean_absolute_difference_as_percent_of_the_mean_size": 40.3, "mean_absolute_difference_in_changes_between_members_as_percent_of_their_mean_size": 68.9}, "rev-vdW-DF2 against r²SCAN+rVV10": {"on_each_member's_sign": {"agree": 4, "disagree": 0}, "on_each_pair's_order": {"agree": 6, "disagree": 0}, "mean_difference": -0.707, "mean_absolute_difference_as_percent_of_the_mean_size": 15.6, "mean_absolute_difference_in_changes_between_members_as_percent_of_their_mean_size": 25.2}}}, {"quantity": "the energy to take off CuI₂(g), in eV", "methods_and_checks": ["r²SCAN+rVV10. Each value is one local removal from the lowest structure that a search found, with ligands from within 5 Å. What stays behind was only relaxed, so a value is an upper bound, and can jump by several eV between members with the atom that was within reach and how well its hole heals. All the methods share those structures, so their agreement doesn't make such a jump a trend in etching. None has been checked against a measurement. RPBE and rev-vdW-DF2 are single points on the r²SCAN+rVV10 structures and lattice, and of those only rev-vdW-DF2 has dispersion. The cell keeps the untreated lattice, so a modified layer can be strained. Energies have no zero-point, thermal or spin–orbit terms, and none is a barrier."], "members": [{"member": "4.6 per nm², or 1/4 for each (1×1) cell of the unreconstructed face", "note": "Bonds cut: 9 Cu–Cu and 5 Cu–I. It had 1 of its 2 ligands, and took 1 from other atoms. With the rest in its lowest known form it would be 5.35 eV in r²SCAN+rVV10.", "r²SCAN+rVV10": 5.65, "RPBE": 2.99, "rev-vdW-DF2": 4.74}, {"member": "6.1 per nm², or 1/3 for each (1×1) cell of the unreconstructed face", "note": "Bonds cut: 9 Cu–Cu and 5 Cu–I. It had 1 of its 2 ligands, and took 1 from other atoms.", "r²SCAN+rVV10": 5.61, "RPBE": 2.76, "rev-vdW-DF2": 4.7}, {"member": "9.1 per nm², or 1/2 for each (1×1) cell of the unreconstructed face", "note": "Bonds cut: 1 Cu–I. It had 2 of its 2 ligands already.", "r²SCAN+rVV10": 0.96, "RPBE": 0.04, "rev-vdW-DF2": 0.92}, {"member": "13.7 per nm², or 3/4 for each (1×1) cell of the unreconstructed face", "note": "Bonds cut: 1 Cu–Cu and 3 Cu–I. It had 2 of its 2 ligands already. Its own record lists a doubt.", "r²SCAN+rVV10": 2.53, "RPBE": 1.01, "rev-vdW-DF2": 2.16}], "agreement": {"margin": 0.03, "all methods": {"on_each_member's_sign": {"agree": 4, "disagree": 0}, "on_each_pair's_order": {"agree": 6, "disagree": 0}}, "RPBE against r²SCAN+rVV10": {"on_each_member's_sign": {"agree": 4, "disagree": 0}, "on_each_pair's_order": {"agree": 6, "disagree": 0}, "mean_difference": -1.99, "mean_absolute_difference_as_percent_of_the_mean_size": 53.9, "mean_absolute_difference_in_changes_between_members_as_percent_of_their_mean_size": 40.4}, "rev-vdW-DF2 against r²SCAN+rVV10": {"on_each_member's_sign": {"agree": 4, "disagree": 0}, "on_each_pair's_order": {"agree": 6, "disagree": 0}, "mean_difference": -0.557, "mean_absolute_difference_as_percent_of_the_mean_size": 15.1, "mean_absolute_difference_in_changes_between_members_as_percent_of_their_mean_size": 18.4}}}]}